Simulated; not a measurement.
{"material": "amorphous AlSmO₃ on 4H-SiC", "family": "amorphous insulators on GaN and silicon carbide", "design": {"channel": "4H-SiC", "host": "Al", "guest": "Sm", "share": 0.5, "nitrogen": 0}, "what": "one periodic stack of amorphous AlSmO₃ and 4H-SiC(0001), with two interfaces", "formula": "Al20Sm20C120H24O72Si120", "method": "Quenched from the melt with the learned potential PET-MAD, and partly relaxed in r²SCAN (our DFT code) with the channel's inner planes held. The barriers use this stack's line-up, HSE06 edges for the channel, and dielectric-dependent PBE0 edges for the vibrating glass. The channel is two mirrored halves, whose backs are capped with hydrogen and face each other across a gap.", "check_against_measurements": {"summary": "Barriers for holes were compared with 18 photoemission values from three groups, mostly of simple oxides on GaN. A change of insulator within one group's values was 0.63 eV off, against 1.03 eV for predicting no change, but among the metal oxides alone it was hardly better than predicting no change. Barriers for electrons failed the same check (1.6 eV off, no better than no change), and oxynitrides, the interface's own dipole and the other properties are unchecked.", "properties": {"barrier for holes": {"bar": "missed, with an error in a change of 0.63 eV, where 0.5 was allowed and predicting no change gives 1.03", "least_change_taken_as_resolved": "0.65 eV"}}, "failed": {"barrier for electrons": "an error in a change of 1.63 eV, against a bar of 0.50 and 1.60 for predicting no change"}}, "known_limit": "Against 12 measured cases on GaN and SiC, ten of this method's conduction edges were within about 0.8 eV, as often high as low. MgO's was about 3 eV too low, and that of an oxide of Al and Ti 1.5 eV too high. So a change in the barrier for electrons between insulators was no better than predicting none. Where our DFT code holds a lanthanide's 4f shell in the core, it uses pslibrary's PAW files with an added f projector. That projector was set by agreement with VASP, so a repeat in VASP isn't wholly independent.", "caveats": ["The learned potential treated Sm as Y. DFT has Sm with its 4f shell in the core, so the edges leave out any 4f levels.", "By our own rule, a cell is partly crystallised if its cations' strongest Bragg peak is over half a perfect crystal's. Glassy ones have 0.15 to 0.4 of it, and some lie between.", "The hybrid's gaps of these glasses can miss those of real films by about 2 eV either way. Silica's is 9.9 eV against a measured 8.9 (Afanas'ev and Stesmans, 2000), and MgO's barriers on GaN are 2.3 eV for holes and 0.1 for electrons, against a measured 1.2 and 2.8 (Supardan and colleagues, 2019)."], "against_photoemission": "This very pair wasn't compared. In the check's Al₂O₃ on 4H-SiC, the insulator's conduction edge over the channel's valence edge is 0.82 eV below one group's measured value, and the barrier for holes is 0.71 eV above one group's measured value. In the check's Al₂Hf₂O₇ on 4H-SiC, the insulator's conduction edge over the channel's valence edge is 0.24 eV below one group's measured value, and the barrier for holes is 1.01 eV above one group's measured value. This design may miss by another amount.", "quench_ps": 13.8, "partly_crystallised": false, "strongest_bragg_peak_of_the_cations": 0.219, "barriers_ev": {"electrons": 1.148, "holes": 1.942}, "r2scan_gap_at_one_k_point_ev": 2.814, "largest_force_left_ev_angstrom": 0.032, "structure_from_learned_potential": {"lattice_angstrom": [[9.228, 5.328, 0.0], [-9.228, 5.328, 0.0], [0.0, 0.0, 45.448]], "sites_fractional": [["Si", 0.0011, 0.5028, 0.6047], ["Si", 0.1678, 0.8358, 0.6027], ["Si", 0.003, 0.0025, 0.6031], ["Si", 0.1686, 0.3374, 0.6029], ["Si", 0.3336, 0.6694, 0.6029], ["Si", 0.3401, 0.1747, 0.6015], ["Si", 0.505, 0.5069, 0.6011], ["Si", 0.6657, 0.8374, 0.6011], ["Si", 0.5036, 0.0019, 0.6031], ["Si", 0.6728, 0.3359, 0.6037], ["Si", 0.8316, 0.6703, 0.6044], ["Si", 0.8399, 0.1693, 0.6033], ["C", 0.1672, 0.6683, 0.5895], ["C", 0.3364, 0.0044, 0.5895], ["C", 0.1701, 0.1706, 0.5891], ["C", 0.3353, 0.5029, 0.5895], ["C", 0.4989, 0.835, 0.5882], ["C", 0.5073, 0.3396, 0.5888], ["C", 0.6688, 0.6717, 0.5882], ["C", 0.8359, 0.0023, 0.5891], ["C", 0.6716, 0.1696, 0.5901], ["C", 0.8351, 0.504, 0.5904], ["C", 1.0, 0.8347, 0.5897], ["C", 0.0025, 0.3372, 0.5893], ["Si", 0.1665, 0.6666, 0.5478], ["Si", 0.3337, 0.0005, 0.5477], ["Si", 0.1669, 0.1672, 0.5475], ["Si", 0.3333, 0.5004, 0.5475], ["Si", 0.4993, 0.8335, 0.5471], ["Si", 0.5017, 0.3344, 0.5472], ["Si", 0.6673, 0.6675, 0.5471], ["Si", 0.8339, 0.0005, 0.5475], ["Si", 0.6678, 0.1674, 0.5479], ["Si", 0.8337, 0.5008, 0.5482], ["Si", 0.9995, 0.8332, 0.5479], ["Si", 0.0002, 0.3341, 0.5478], ["C", 0.1667, 0.5, 0.5338], ["C", 0.3333, 0.8333, 0.5338], ["C", 0.1667, 1.0, 0.5338], ["C", 0.3333, 0.3333, 0.5338], ["C", 0.5, 0.6667, 0.5338], ["C", 0.5, 0.1667, 0.5338], ["C", 0.6667, 0.5, 0.5338], ["C", 0.8333, 0.8333, 0.5338], ["C", 0.6667, 1.0, 0.5338], ["C", 0.8333, 0.3333, 0.5338], ["C", 0.0, 0.6667, 0.5338], ["C", 0.0, 0.1667, 0.5338], ["Si", 0.1667, 0.5, 0.4922], ["Si", 0.3333, 0.8333, 0.4922], ["Si", 0.1667, 1.0, 0.4922], ["Si", 0.3333, 0.3333, 0.4922], ["Si", 0.5, 0.6667, 0.4922], ["Si", 0.5, 0.1667, 0.4922], ["Si", 0.6667, 0.5, 0.4922], ["Si", 0.8333, 0.8333, 0.4922], ["Si", 0.6667, 1.0, 0.4922], ["Si", 0.8333, 0.3333, 0.4922], ["Si", 0.0, 0.6667, 0.4922], ["Si", 0.0, 0.1667, 0.4922], ["C", 0.1667, 0.6667, 0.4783], ["C", 0.3333, 0.0, 0.4783], ["C", 0.1667, 0.1667, 0.4783], ["C", 0.3333, 0.5, 0.4783], ["C", 0.5, 0.8333, 0.4783], ["C", 0.5, 0.3333, 0.4783], ["C", 0.6667, 0.6667, 0.4783], ["C", 0.8333, 0.0, 0.4783], ["C", 0.6667, 0.1667, 0.4783], ["C", 0.8333, 0.5, 0.4783], ["C", 0.0, 0.8333, 0.4783], ["C", 0.0, 0.3333, 0.4783], ["Si", 0.1667, 0.6667, 0.4368], ["Si", 0.3333, 0.0, 0.4368], ["Si", 0.1667, 0.1667, 0.4368], ["Si", 0.3333, 0.5, 0.4368], ["Si", 0.5, 0.8333, 0.4368], ["Si", 0.5, 0.3333, 0.4368], ["Si", 0.6667, 0.6667, 0.4368], ["Si", 0.8333, 0.0, 0.4368], ["Si", 0.6667, 0.1667, 0.4368], ["Si", 0.8333, 0.5, 0.4368], ["Si", 0.0, 0.8333, 0.4368], ["Si", 0.0, 0.3333, 0.4368], ["C", 1.0, 0.5, 0.423], ["C", 0.1667, 0.8333, 0.423], ["C", 0.0, 0.0, 0.423], ["C", 0.1667, 0.3333, 0.423], ["C", 0.3333, 0.6667, 0.423], ["C", 0.3333, 0.1667, 0.423], ["C", 0.5, 0.5, 0.423], ["C", 0.6667, 0.8333, 0.423], ["C", 0.5, 1.0, 0.423], ["C", 0.6667, 0.3333, 0.423], ["C", 0.8333, 0.6667, 0.423], ["C", 0.8333, 0.1667, 0.423], ["Si", 1.0, 0.5, 0.3814], ["Si", 0.1667, 0.8333, 0.3814], ["Si", 0.0, 0.0, 0.3814], ["Si", 0.1667, 0.3333, 0.3814], ["Si", 0.3333, 0.6667, 0.3814], ["Si", 0.3333, 0.1667, 0.3814], ["Si", 0.5, 0.5, 0.3814], ["Si", 0.6667, 0.8333, 0.3814], ["Si", 0.5, 1.0, 0.3814], ["Si", 0.6667, 0.3333, 0.3814], ["Si", 0.8333, 0.6667, 0.3814], ["Si", 0.8333, 0.1667, 0.3814], ["C", 0.1667, 0.6667, 0.3675], ["C", 0.3333, 0.0, 0.3675], ["C", 0.1667, 0.1667, 0.3675], ["C", 0.3333, 0.5, 0.3675], ["C", 0.5, 0.8333, 0.3675], ["C", 0.5, 0.3333, 0.3675], ["C", 0.6667, 0.6667, 0.3675], ["C", 0.8333, 0.0, 0.3675], ["C", 0.6667, 0.1667, 0.3675], ["C", 0.8333, 0.5, 0.3675], ["C", 0.0, 0.8333, 0.3675], ["C", 0.0, 0.3333, 0.3675], ["H", 0.1667, 0.6667, 0.344], ["H", 0.3333, 0.0, 0.344], ["H", 0.1667, 0.1667, 0.344], ["H", 0.3333, 0.5, 0.344], ["H", 0.5, 0.8333, 0.344], ["H", 0.5, 0.3333, 0.344], ["H", 0.6667, 0.6667, 0.344], ["H", 0.8333, 0.0, 0.344], ["H", 0.6667, 0.1667, 0.344], ["H", 0.8333, 0.5, 0.344], ["H", 0.0, 0.8333, 0.344], ["H", 0.0, 0.3333, 0.344], ["Si", 0.9961, 0.5051, 0.9986], ["Si", 0.1652, 0.8418, 0.0001], ["Si", 0.9963, 0.0023, 0.9999], ["Si", 0.1607, 0.3353, 0.9992], ["Si", 0.3337, 0.6672, 0.9998], ["Si", 0.3294, 0.1691, 0.0007], ["Si", 0.5002, 0.5074, 0.9997], ["Si", 0.6681, 0.8402, 0.0008], ["Si", 0.498, 0.0027, 0.0002], ["Si", 0.6684, 0.3389, 0.9989], ["Si", 0.8335, 0.667, 0.9995], ["Si", 0.8329, 0.1728, 0.0003], ["C", 0.1669, 0.672, 0.012], ["C", 0.3326, 0.0041, 0.014], ["C", 0.1635, 0.1695, 0.0137], ["C", 0.3312, 0.5007, 0.0136], ["C", 0.4985, 0.8349, 0.0139], ["C", 0.499, 0.3376, 0.0123], ["C", 0.6679, 0.6715, 0.0132], ["C", 0.8333, 0.0051, 0.0143], ["C", 0.6643, 0.1705, 0.0138], ["C", 0.8321, 0.5024, 0.0142], ["C", 0.9975, 0.8354, 0.0138], ["C", 0.9983, 0.3395, 0.0135], ["Si", 0.1665, 0.6675, 0.0548], ["Si", 0.3333, 0.0006, 0.0556], ["Si", 0.1659, 0.1672, 0.0553], ["Si", 0.3329, 0.4999, 0.0553], ["Si", 0.4997, 0.8334, 0.0555], ["Si", 0.5, 0.3341, 0.0549], ["Si", 0.6671, 0.6675, 0.0552], ["Si", 0.8335, 0.0009, 0.0556], ["Si", 0.6664, 0.1677, 0.0552], ["Si", 0.8332, 0.5001, 0.0554], ["Si", 0.9994, 0.8334, 0.0554], ["Si", 0.9996, 0.3346, 0.0551], ["C", 0.1667, 0.5, 0.0691], ["C", 0.3333, 0.8333, 0.0691], ["C", 0.1667, 1.0, 0.0691], ["C", 0.3333, 0.3333, 0.0691], ["C", 0.5, 0.6667, 0.0691], ["C", 0.5, 0.1667, 0.0691], ["C", 0.6667, 0.5, 0.0691], ["C", 0.8333, 0.8333, 0.0691], ["C", 0.6667, 1.0, 0.0691], ["C", 0.8333, 0.3333, 0.0691], ["C", 0.0, 0.6667, 0.0691], ["C", 0.0, 0.1667, 0.0691], ["Si", 0.1667, 0.5, 0.1108], ["Si", 0.3333, 0.8333, 0.1108], ["Si", 0.1667, 1.0, 0.1108], ["Si", 0.3333, 0.3333, 0.1108], ["Si", 0.5, 0.6667, 0.1108], ["Si", 0.5, 0.1667, 0.1108], ["Si", 0.6667, 0.5, 0.1108], ["Si", 0.8333, 0.8333, 0.1108], ["Si", 0.6667, 1.0, 0.1108], ["Si", 0.8333, 0.3333, 0.1108], ["Si", 0.0, 0.6667, 0.1108], ["Si", 0.0, 0.1667, 0.1108], ["C", 0.1667, 0.6667, 0.1247], ["C", 0.3333, 0.0, 0.1247], ["C", 0.1667, 0.1667, 0.1247], ["C", 0.3333, 0.5, 0.1247], ["C", 0.5, 0.8333, 0.1247], ["C", 0.5, 0.3333, 0.1247], ["C", 0.6667, 0.6667, 0.1247], ["C", 0.8333, 0.0, 0.1247], ["C", 0.6667, 0.1667, 0.1247], ["C", 0.8333, 0.5, 0.1247], ["C", 0.0, 0.8333, 0.1247], ["C", 0.0, 0.3333, 0.1247], ["Si", 0.1667, 0.6667, 0.1662], ["Si", 0.3333, 0.0, 0.1662], ["Si", 0.1667, 0.1667, 0.1662], ["Si", 0.3333, 0.5, 0.1662], ["Si", 0.5, 0.8333, 0.1662], ["Si", 0.5, 0.3333, 0.1662], ["Si", 0.6667, 0.6667, 0.1662], ["Si", 0.8333, 0.0, 0.1662], ["Si", 0.6667, 0.1667, 0.1662], ["Si", 0.8333, 0.5, 0.1662], ["Si", 0.0, 0.8333, 0.1662], ["Si", 0.0, 0.3333, 0.1662], ["C", 1.0, 0.5, 0.1799], ["C", 0.1667, 0.8333, 0.1799], ["C", 0.0, 0.0, 0.1799], ["C", 0.1667, 0.3333, 0.1799], ["C", 0.3333, 0.6667, 0.1799], ["C", 0.3333, 0.1667, 0.1799], ["C", 0.5, 0.5, 0.1799], ["C", 0.6667, 0.8333, 0.1799], ["C", 0.5, 1.0, 0.1799], ["C", 0.6667, 0.3333, 0.1799], ["C", 0.8333, 0.6667, 0.1799], ["C", 0.8333, 0.1667, 0.1799], ["Si", 1.0, 0.5, 0.2216], ["Si", 0.1667, 0.8333, 0.2216], ["Si", 0.0, 0.0, 0.2216], ["Si", 0.1667, 0.3333, 0.2216], ["Si", 0.3333, 0.6667, 0.2216], ["Si", 0.3333, 0.1667, 0.2216], ["Si", 0.5, 0.5, 0.2216], ["Si", 0.6667, 0.8333, 0.2216], ["Si", 0.5, 1.0, 0.2216], ["Si", 0.6667, 0.3333, 0.2216], ["Si", 0.8333, 0.6667, 0.2216], ["Si", 0.8333, 0.1667, 0.2216], ["C", 0.1667, 0.6667, 0.2355], ["C", 0.3333, 0.0, 0.2355], ["C", 0.1667, 0.1667, 0.2355], ["C", 0.3333, 0.5, 0.2355], ["C", 0.5, 0.8333, 0.2355], ["C", 0.5, 0.3333, 0.2355], ["C", 0.6667, 0.6667, 0.2355], ["C", 0.8333, 0.0, 0.2355], ["C", 0.6667, 0.1667, 0.2355], ["C", 0.8333, 0.5, 0.2355], ["C", 0.0, 0.8333, 0.2355], ["C", 0.0, 0.3333, 0.2355], ["H", 0.1667, 0.6667, 0.259], ["H", 0.3333, 0.0, 0.259], ["H", 0.1667, 0.1667, 0.259], ["H", 0.3333, 0.5, 0.259], ["H", 0.5, 0.8333, 0.259], ["H", 0.5, 0.3333, 0.259], ["H", 0.6667, 0.6667, 0.259], ["H", 0.8333, 0.0, 0.259], ["H", 0.6667, 0.1667, 0.259], ["H", 0.8333, 0.5, 0.259], ["H", 0.0, 0.8333, 0.259], ["H", 0.0, 0.3333, 0.259], ["O", 0.8157, 0.2548, 0.8623], ["O", 0.9848, 0.1942, 0.9067], ["O", 0.8607, 0.1698, 0.6394], ["Sm", 0.7215, 0.7245, 0.9311], ["O", 0.3602, 0.6545, 0.7522], ["O", 0.1636, 0.5066, 0.9117], ["O", 0.315, 0.1572, 0.9641], ["Al", 0.0893, 0.1886, 0.7147], ["O", 0.1695, 0.1755, 0.6819], ["O", 0.0543, 0.9599, 0.7959], ["O", 0.5094, 0.0173, 0.8533], ["O", 0.1867, 0.5383, 0.6989], ["Sm", 0.8549, 0.9368, 0.7737], ["O", 0.4365, 0.9427, 0.7458], ["O", 0.1676, 0.8652, 0.9636], ["O", 0.0121, 0.0194, 0.7331], ["O", 0.8084, 0.6736, 0.64], ["O", 0.5252, 0.6986, 0.6825], ["O", 0.5166, 0.5091, 0.6383], ["Sm", 0.8577, 0.3304, 0.7651], ["O", 0.0013, 0.9984, 0.9639], ["Sm", 0.3275, 0.0323, 0.872], ["Al", 0.0017, 0.0445, 0.8906], ["O", 0.6473, 0.8275, 0.6373], ["O", 0.9937, 0.0744, 0.8529], ["Sm", 0.671, 0.3864, 0.8707], ["Al", 0.6557, 0.8401, 0.7058], ["O", 0.3198, 0.3871, 0.9202], ["O", 0.8808, 0.8533, 0.8974], ["Al", 0.9579, 0.7521, 0.8825], ["Al", 0.4584, 0.9709, 0.7083], ["O", 0.8546, 0.5177, 0.7837], ["Sm", 0.9926, 0.6934, 0.8161], ["O", 0.285, 0.1429, 0.8336], ["Al", 0.6798, 0.704, 0.6587], ["O", 0.1942, 0.7862, 0.7906], ["Sm", 0.2389, 0.0188, 0.6702], ["O", 0.5379, 0.8283, 0.7988], ["Al", 0.1552, 0.0141, 0.9467], ["O", 0.7371, 0.3009, 0.7227], ["O", 0.9981, 0.5046, 0.6403], ["Sm", 0.5846, 0.6637, 0.8261], ["Al", 0.2167, 0.5052, 0.7354], ["O", 0.5053, 0.9972, 0.9643], ["Sm", 0.2466, 0.6079, 0.7977], ["O", 0.8159, 0.1236, 0.7869], ["Sm", 0.3237, 0.4617, 0.6776], ["O", 0.3665, 0.5031, 0.8114], ["O", 0.365, 0.1993, 0.6377], ["Sm", 0.4124, 0.329, 0.8032], ["O", 0.8598, 0.7391, 0.7452], ["O", 0.9873, 0.5202, 0.9628], ["O", 0.5804, 0.4497, 0.8355], ["Al", 0.7575, 0.6012, 0.771], ["O", 0.1643, 0.3352, 0.6393], ["O", 0.0918, 0.5639, 0.8324], ["O", 0.5126, 0.6919, 0.9147], ["Sm", 0.754, 0.2124, 0.6795], ["Al", 0.4991, 0.8289, 0.7614], ["Al", 0.8193, 0.2051, 0.9001], ["O", 0.5019, 0.4069, 0.6887], ["O", 0.7763, 0.7265, 0.7995], ["Al", 0.8334, 0.499, 0.9383], ["O", 0.3663, 0.1766, 0.764], ["O", 0.0849, 0.8351, 0.7001], ["O", 0.4864, 0.224, 0.8942], ["O", 0.6192, 0.9766, 0.6919], ["Al", 0.6669, 0.0149, 0.9507], ["O", 0.1492, 0.3375, 0.9639], ["Sm", 0.6974, 0.0437, 0.8307], ["O", 0.5124, 0.9914, 0.6386], ["Al", 0.9374, 0.8431, 0.7143], ["O", 0.9494, 0.1963, 0.6932], ["O", 0.5812, 0.4664, 0.7647], ["O", 0.0123, 0.018, 0.6389], ["Sm", 0.1864, 0.7042, 0.9348], ["Al", 0.5202, 0.3507, 0.6543], ["Sm", 0.1243, 0.6677, 0.6732], ["O", 0.8774, 0.5955, 0.8597], ["O", 0.6497, 0.8481, 0.8543], ["Al", 0.3889, 0.5583, 0.9381], ["O", 0.0859, 0.4511, 0.763], ["Al", 0.4808, 0.8311, 0.659], ["O", 0.8345, 0.3681, 0.912], ["Sm", 0.5071, 0.8584, 0.8868], ["O", 0.1673, 0.8391, 0.6384], ["O", 0.6893, 0.5126, 0.9144], ["Sm", 0.4821, 0.3249, 0.9334], ["Sm", 0.5222, 0.3066, 0.7299], ["O", 0.2364, 0.3543, 0.7262], ["O", 0.3019, 0.842, 0.8983], ["O", 0.0823, 0.8715, 0.8545], ["Sm", 0.0143, 0.4923, 0.8753], ["O", 0.6638, 0.3291, 0.641], ["O", 0.6821, 0.0347, 0.9126], ["Sm", 0.216, 0.9534, 0.7632], ["O", 0.9896, 0.6588, 0.9114], ["O", 0.6601, 0.8598, 0.743], ["Al", 0.1361, 0.338, 0.9256], ["O", 0.6739, 0.8587, 0.9643], ["O", 0.7947, 0.8163, 0.6899], ["Al", 0.0215, 0.1707, 0.6579], ["O", 0.3461, 0.8374, 0.6836], ["O", 0.4465, 0.1204, 0.6964], ["O", 0.3328, 0.6539, 0.9633], ["O", 0.1563, 0.0498, 0.9091], ["O", 0.3381, 0.6719, 0.6394], ["O", 0.676, 0.3566, 0.9629], ["Al", 0.0987, 0.0248, 0.8323], ["O", 0.8307, 0.6548, 0.9635], ["O", 0.5045, 0.5247, 0.9632], ["O", 0.8206, 0.1635, 0.9647]]}, "structure_after_r2scan": {"lattice_angstrom": [[9.228, 5.328, 0.0], [-9.228, 5.328, 0.0], [0.0, 0.0, 45.448]], "sites_fractional": [["Si", 0.9982, 0.4965, 0.604], ["Si", 0.1653, 0.8299, 0.6026], ["Si", 0.0002, 0.9967, 0.6025], ["Si", 0.1648, 0.3309, 0.6023], ["Si", 0.3317, 0.664, 0.6027], ["Si", 0.3373, 0.1704, 0.601], ["Si", 0.5037, 0.5031, 0.6003], ["Si", 0.6648, 0.8332, 0.6009], ["Si", 0.5022, 0.9971, 0.6034], ["Si", 0.6716, 0.3318, 0.6026], ["Si", 0.831, 0.6655, 0.6037], ["Si", 0.8385, 0.1645, 0.6026], ["C", 0.1657, 0.6636, 0.5893], ["C", 0.335, 0.0001, 0.5899], ["C", 0.1678, 0.1656, 0.5887], ["C", 0.3331, 0.4979, 0.5893], ["C", 0.4977, 0.831, 0.5883], ["C", 0.5053, 0.3356, 0.5883], ["C", 0.6679, 0.6683, 0.5879], ["C", 0.8338, 0.9976, 0.5885], ["C", 0.6695, 0.1648, 0.5899], ["C", 0.8337, 0.5, 0.5897], ["C", 0.999, 0.8303, 0.5893], ["C", 0.0006, 0.3326, 0.5886], ["Si", 0.1662, 0.6658, 0.5478], ["Si", 0.3335, 0.9997, 0.5478], ["Si", 0.1665, 0.1662, 0.5474], ["Si", 0.3328, 0.4996, 0.5475], ["Si", 0.4991, 0.8329, 0.5473], ["Si", 0.5014, 0.3339, 0.547], ["Si", 0.6673, 0.6671, 0.547], ["Si", 0.8334, 0.9995, 0.5473], ["Si", 0.6674, 0.1663, 0.5478], ["Si", 0.8335, 0.5002, 0.5479], ["Si", 0.9993, 0.8324, 0.5478], ["Si", 1.0, 0.3334, 0.5475], ["C", 0.1667, 0.5, 0.5338], ["C", 0.3333, 0.8333, 0.5338], ["C", 0.1667, 1.0, 0.5338], ["C", 0.3333, 0.3333, 0.5338], ["C", 0.5, 0.6667, 0.5338], ["C", 0.5, 0.1667, 0.5338], ["C", 0.6667, 0.5, 0.5338], ["C", 0.8333, 0.8333, 0.5338], ["C", 0.6667, 1.0, 0.5338], ["C", 0.8333, 0.3333, 0.5338], ["C", 0.0, 0.6667, 0.5338], ["C", 0.0, 0.1667, 0.5338], ["Si", 0.1667, 0.5, 0.4922], ["Si", 0.3333, 0.8333, 0.4922], ["Si", 0.1667, 1.0, 0.4922], ["Si", 0.3333, 0.3333, 0.4922], ["Si", 0.5, 0.6667, 0.4922], ["Si", 0.5, 0.1667, 0.4922], ["Si", 0.6667, 0.5, 0.4922], ["Si", 0.8333, 0.8333, 0.4922], ["Si", 0.6667, 1.0, 0.4922], ["Si", 0.8333, 0.3333, 0.4922], ["Si", 0.0, 0.6667, 0.4922], ["Si", 0.0, 0.1667, 0.4922], ["C", 0.1667, 0.6667, 0.4783], ["C", 0.3333, 0.0, 0.4783], ["C", 0.1667, 0.1667, 0.4783], ["C", 0.3333, 0.5, 0.4783], ["C", 0.5, 0.8333, 0.4783], ["C", 0.5, 0.3333, 0.4783], ["C", 0.6667, 0.6667, 0.4783], ["C", 0.8333, 0.0, 0.4783], ["C", 0.6667, 0.1667, 0.4783], ["C", 0.8333, 0.5, 0.4783], ["C", 0.0, 0.8333, 0.4783], ["C", 0.0, 0.3333, 0.4783], ["Si", 0.1667, 0.6667, 0.4368], ["Si", 0.3333, 0.0, 0.4368], ["Si", 0.1667, 0.1667, 0.4368], ["Si", 0.3333, 0.5, 0.4368], ["Si", 0.5, 0.8333, 0.4368], ["Si", 0.5, 0.3333, 0.4368], ["Si", 0.6667, 0.6667, 0.4368], ["Si", 0.8333, 0.0, 0.4368], ["Si", 0.6667, 0.1667, 0.4368], ["Si", 0.8333, 0.5, 0.4368], ["Si", 0.0, 0.8333, 0.4368], ["Si", 0.0, 0.3333, 0.4368], ["C", 1.0, 0.5, 0.423], ["C", 0.1667, 0.8333, 0.423], ["C", 0.0, 0.0, 0.423], ["C", 0.1667, 0.3333, 0.423], ["C", 0.3333, 0.6667, 0.423], ["C", 0.3333, 0.1667, 0.423], ["C", 0.5, 0.5, 0.423], ["C", 0.6667, 0.8333, 0.423], ["C", 0.5, 1.0, 0.423], ["C", 0.6667, 0.3333, 0.423], ["C", 0.8333, 0.6667, 0.423], ["C", 0.8333, 0.1667, 0.423], ["Si", 1.0, 0.5, 0.3814], ["Si", 0.1667, 0.8333, 0.3814], ["Si", 0.0, 0.0, 0.3814], ["Si", 0.1667, 0.3333, 0.3814], ["Si", 0.3333, 0.6667, 0.3814], ["Si", 0.3333, 0.1667, 0.3814], ["Si", 0.5, 0.5, 0.3814], ["Si", 0.6667, 0.8333, 0.3814], ["Si", 0.5, 1.0, 0.3814], ["Si", 0.6667, 0.3333, 0.3814], ["Si", 0.8333, 0.6667, 0.3814], ["Si", 0.8333, 0.1667, 0.3814], ["C", 0.1667, 0.6667, 0.3675], ["C", 0.3333, 0.0, 0.3675], ["C", 0.1667, 0.1667, 0.3675], ["C", 0.3333, 0.5, 0.3675], ["C", 0.5, 0.8333, 0.3675], ["C", 0.5, 0.3333, 0.3675], ["C", 0.6667, 0.6667, 0.3675], ["C", 0.8333, 0.0, 0.3675], ["C", 0.6667, 0.1667, 0.3675], ["C", 0.8333, 0.5, 0.3675], ["C", 0.0, 0.8333, 0.3675], ["C", 0.0, 0.3333, 0.3675], ["H", 0.1667, 0.6667, 0.344], ["H", 0.3333, 0.0, 0.344], ["H", 0.1667, 0.1667, 0.344], ["H", 0.3333, 0.5, 0.344], ["H", 0.5, 0.8333, 0.344], ["H", 0.5, 0.3333, 0.344], ["H", 0.6667, 0.6667, 0.344], ["H", 0.8333, 0.0, 0.344], ["H", 0.6667, 0.1667, 0.344], ["H", 0.8333, 0.5, 0.344], ["H", 0.0, 0.8333, 0.344], ["H", 0.0, 0.3333, 0.344], ["Si", 0.9978, 0.5026, 0.9994], ["Si", 0.1647, 0.8387, 0.0012], ["Si", 0.9953, 0.9991, 0.0006], ["Si", 0.1627, 0.3319, 0.0006], ["Si", 0.3351, 0.6637, 0.0008], ["Si", 0.3278, 0.1649, 0.0015], ["Si", 0.4987, 0.5033, 0.9998], ["Si", 0.6668, 0.8367, 0.0015], ["Si", 0.4973, 0.9996, 0.0006], ["Si", 0.6707, 0.3363, 0.9999], ["Si", 0.8335, 0.6631, 0.0003], ["Si", 0.8331, 0.1696, 0.0005], ["C", 0.1681, 0.6699, 0.0126], ["C", 0.3328, 0.0012, 0.0145], ["C", 0.1628, 0.1658, 0.0146], ["C", 0.3316, 0.4976, 0.0145], ["C", 0.4983, 0.8329, 0.0144], ["C", 0.4992, 0.3343, 0.0124], ["C", 0.6671, 0.6682, 0.0133], ["C", 0.8328, 0.0023, 0.0146], ["C", 0.6646, 0.1672, 0.014], ["C", 0.8335, 0.5, 0.0151], ["C", 0.9968, 0.8327, 0.0144], ["C", 0.9988, 0.3363, 0.0136], ["Si", 0.1668, 0.6672, 0.055], ["Si", 0.3336, 0.0001, 0.0558], ["Si", 0.1656, 0.1664, 0.0557], ["Si", 0.3331, 0.4993, 0.0556], ["Si", 0.4996, 0.8332, 0.0556], ["Si", 0.4999, 0.3335, 0.0549], ["Si", 0.6668, 0.6669, 0.0552], ["Si", 0.8336, 0.0005, 0.0557], ["Si", 0.6663, 0.1669, 0.0553], ["Si", 0.8335, 0.4997, 0.0557], ["Si", 0.9991, 0.8329, 0.0556], ["Si", 0.9993, 0.3338, 0.0552], ["C", 0.1667, 0.5, 0.0691], ["C", 0.3333, 0.8333, 0.0691], ["C", 0.1667, 1.0, 0.0691], ["C", 0.3333, 0.3333, 0.0691], ["C", 0.5, 0.6667, 0.0691], ["C", 0.5, 0.1667, 0.0691], ["C", 0.6667, 0.5, 0.0691], ["C", 0.8333, 0.8333, 0.0691], ["C", 0.6667, 1.0, 0.0691], ["C", 0.8333, 0.3333, 0.0691], ["C", 0.0, 0.6667, 0.0691], ["C", 0.0, 0.1667, 0.0691], ["Si", 0.1667, 0.5, 0.1108], ["Si", 0.3333, 0.8333, 0.1108], ["Si", 0.1667, 1.0, 0.1108], ["Si", 0.3333, 0.3333, 0.1108], ["Si", 0.5, 0.6667, 0.1108], ["Si", 0.5, 0.1667, 0.1108], ["Si", 0.6667, 0.5, 0.1108], ["Si", 0.8333, 0.8333, 0.1108], ["Si", 0.6667, 1.0, 0.1108], ["Si", 0.8333, 0.3333, 0.1108], ["Si", 0.0, 0.6667, 0.1108], ["Si", 0.0, 0.1667, 0.1108], ["C", 0.1667, 0.6667, 0.1247], ["C", 0.3333, 0.0, 0.1247], ["C", 0.1667, 0.1667, 0.1247], ["C", 0.3333, 0.5, 0.1247], ["C", 0.5, 0.8333, 0.1247], ["C", 0.5, 0.3333, 0.1247], ["C", 0.6667, 0.6667, 0.1247], ["C", 0.8333, 0.0, 0.1247], ["C", 0.6667, 0.1667, 0.1247], ["C", 0.8333, 0.5, 0.1247], ["C", 0.0, 0.8333, 0.1247], ["C", 0.0, 0.3333, 0.1247], ["Si", 0.1667, 0.6667, 0.1662], ["Si", 0.3333, 0.0, 0.1662], ["Si", 0.1667, 0.1667, 0.1662], ["Si", 0.3333, 0.5, 0.1662], ["Si", 0.5, 0.8333, 0.1662], ["Si", 0.5, 0.3333, 0.1662], ["Si", 0.6667, 0.6667, 0.1662], ["Si", 0.8333, 0.0, 0.1662], ["Si", 0.6667, 0.1667, 0.1662], ["Si", 0.8333, 0.5, 0.1662], ["Si", 0.0, 0.8333, 0.1662], ["Si", 0.0, 0.3333, 0.1662], ["C", 1.0, 0.5, 0.1799], ["C", 0.1667, 0.8333, 0.1799], ["C", 0.0, 0.0, 0.1799], ["C", 0.1667, 0.3333, 0.1799], ["C", 0.3333, 0.6667, 0.1799], ["C", 0.3333, 0.1667, 0.1799], ["C", 0.5, 0.5, 0.1799], ["C", 0.6667, 0.8333, 0.1799], ["C", 0.5, 1.0, 0.1799], ["C", 0.6667, 0.3333, 0.1799], ["C", 0.8333, 0.6667, 0.1799], ["C", 0.8333, 0.1667, 0.1799], ["Si", 1.0, 0.5, 0.2216], ["Si", 0.1667, 0.8333, 0.2216], ["Si", 0.0, 0.0, 0.2216], ["Si", 0.1667, 0.3333, 0.2216], ["Si", 0.3333, 0.6667, 0.2216], ["Si", 0.3333, 0.1667, 0.2216], ["Si", 0.5, 0.5, 0.2216], ["Si", 0.6667, 0.8333, 0.2216], ["Si", 0.5, 1.0, 0.2216], ["Si", 0.6667, 0.3333, 0.2216], ["Si", 0.8333, 0.6667, 0.2216], ["Si", 0.8333, 0.1667, 0.2216], ["C", 0.1667, 0.6667, 0.2355], ["C", 0.3333, 0.0, 0.2355], ["C", 0.1667, 0.1667, 0.2355], ["C", 0.3333, 0.5, 0.2355], ["C", 0.5, 0.8333, 0.2355], ["C", 0.5, 0.3333, 0.2355], ["C", 0.6667, 0.6667, 0.2355], ["C", 0.8333, 0.0, 0.2355], ["C", 0.6667, 0.1667, 0.2355], ["C", 0.8333, 0.5, 0.2355], ["C", 0.0, 0.8333, 0.2355], ["C", 0.0, 0.3333, 0.2355], ["H", 0.1667, 0.6667, 0.259], ["H", 0.3333, 0.0, 0.259], ["H", 0.1667, 0.1667, 0.259], ["H", 0.3333, 0.5, 0.259], ["H", 0.5, 0.8333, 0.259], ["H", 0.5, 0.3333, 0.259], ["H", 0.6667, 0.6667, 0.259], ["H", 0.8333, 0.0, 0.259], ["H", 0.6667, 0.1667, 0.259], ["H", 0.8333, 0.5, 0.259], ["H", 0.0, 0.8333, 0.259], ["H", 0.0, 0.3333, 0.259], ["O", 0.8445, 0.2516, 0.8665], ["O", 0.9907, 0.1758, 0.9089], ["O", 0.8575, 0.1606, 0.6384], ["Sm", 0.7143, 0.7116, 0.9322], ["O", 0.3547, 0.6248, 0.7494], ["O", 0.1815, 0.4944, 0.9175], ["O", 0.3078, 0.1474, 0.9655], ["Al", 0.0783, 0.167, 0.7136], ["O", 0.1622, 0.1602, 0.681], ["O", 0.0528, 0.941, 0.7967], ["O", 0.5415, 0.0322, 0.8537], ["O", 0.1692, 0.5095, 0.6994], ["Sm", 0.8491, 0.9154, 0.7743], ["O", 0.4346, 0.9152, 0.7457], ["O", 0.1652, 0.8618, 0.9648], ["O", 0.0011, 0.9994, 0.7325], ["O", 0.8083, 0.6647, 0.6393], ["O", 0.5237, 0.6822, 0.6815], ["O", 0.519, 0.5061, 0.6374], ["Sm", 0.8492, 0.3046, 0.7645], ["O", 0.9976, 0.9934, 0.9645], ["Sm", 0.3286, 0.0112, 0.8709], ["Al", 0.0034, 0.0276, 0.8914], ["O", 0.6461, 0.8197, 0.6372], ["O", 0.9825, 0.056, 0.8534], ["Sm", 0.6768, 0.35, 0.8706], ["Al", 0.6525, 0.8184, 0.7053], ["O", 0.3201, 0.3654, 0.9199], ["O", 0.879, 0.8406, 0.8978], ["Al", 0.9511, 0.7341, 0.884], ["Al", 0.4595, 0.9485, 0.7087], ["O", 0.8412, 0.49, 0.7833], ["Sm", 0.985, 0.6717, 0.8163], ["O", 0.2718, 0.1203, 0.8358], ["Al", 0.6773, 0.6921, 0.6574], ["O", 0.193, 0.766, 0.7908], ["Sm", 0.2474, 0.0092, 0.6702], ["O", 0.5112, 0.7717, 0.7978], ["Al", 0.1507, 0.0065, 0.948], ["O", 0.7366, 0.293, 0.7217], ["O", 0.9893, 0.4893, 0.6393], ["Sm", 0.5795, 0.6316, 0.8273], ["Al", 0.2067, 0.4757, 0.7351], ["O", 0.5029, 0.9932, 0.9643], ["Sm", 0.248, 0.5833, 0.7982], ["O", 0.8157, 0.1014, 0.7888], ["Sm", 0.3156, 0.4447, 0.6764], ["O", 0.3505, 0.4646, 0.817], ["O", 0.3622, 0.1973, 0.6371], ["Sm", 0.4012, 0.2969, 0.8034], ["O", 0.8597, 0.7142, 0.7448], ["O", 0.9933, 0.5185, 0.9638], ["O", 0.5834, 0.4134, 0.8343], ["Al", 0.7509, 0.5792, 0.7706], ["O", 0.1554, 0.3214, 0.6385], ["O", 0.083, 0.5371, 0.8321], ["O", 0.5004, 0.6725, 0.9148], ["Sm", 0.7357, 0.1959, 0.6771], ["Al", 0.4903, 0.795, 0.7607], ["Al", 0.8338, 0.1994, 0.9045], ["O", 0.4973, 0.3891, 0.6871], ["O", 0.7758, 0.7027, 0.7995], ["Al", 0.8393, 0.4946, 0.9396], ["O", 0.3633, 0.1473, 0.7627], ["O", 0.0903, 0.8273, 0.7031], ["O", 0.4885, 0.1928, 0.8968], ["O", 0.6158, 0.9532, 0.6914], ["Al", 0.6653, 0.0085, 0.9514], ["O", 0.159, 0.3308, 0.9653], ["Sm", 0.752, 0.0545, 0.8363], ["O", 0.5111, 0.9843, 0.6392], ["Al", 0.9328, 0.8246, 0.7145], ["O", 0.9397, 0.1758, 0.6925], ["O", 0.571, 0.4555, 0.7654], ["O", 0.0044, 0.0059, 0.6382], ["Sm", 0.1975, 0.7063, 0.9366], ["Al", 0.5202, 0.3474, 0.6521], ["Sm", 0.111, 0.6485, 0.6741], ["O", 0.8787, 0.5781, 0.8618], ["O", 0.6584, 0.8296, 0.8543], ["Al", 0.3713, 0.5385, 0.9377], ["O", 0.0811, 0.4232, 0.7632], ["Al", 0.481, 0.8193, 0.6588], ["O", 0.8468, 0.3616, 0.9149], ["Sm", 0.5122, 0.845, 0.8854], ["O", 0.1627, 0.8264, 0.6382], ["O", 0.6945, 0.4993, 0.9147], ["Sm", 0.4866, 0.3097, 0.9348], ["Sm", 0.5199, 0.2952, 0.7295], ["O", 0.2284, 0.3267, 0.7265], ["O", 0.2785, 0.7875, 0.8907], ["O", 0.0706, 0.8543, 0.8559], ["Sm", 0.0397, 0.4973, 0.8784], ["O", 0.6616, 0.3236, 0.6397], ["O", 0.6884, 0.0262, 0.9134], ["Sm", 0.2048, 0.92, 0.7595], ["O", 0.9889, 0.6509, 0.9139], ["O", 0.6534, 0.8342, 0.7425], ["Al", 0.1405, 0.3156, 0.9276], ["O", 0.6694, 0.8538, 0.9652], ["O", 0.7918, 0.795, 0.6897], ["Al", 0.0131, 0.1565, 0.6572], ["O", 0.3432, 0.8196, 0.6837], ["O", 0.4623, 0.104, 0.6958], ["O", 0.3393, 0.6491, 0.9648], ["O", 0.156, 0.032, 0.9099], ["O", 0.3367, 0.6631, 0.6391], ["O", 0.6857, 0.3522, 0.9642], ["Al", 0.0878, 0.0017, 0.8331], ["O", 0.832, 0.6469, 0.9646], ["O", 0.4983, 0.5158, 0.9634], ["O", 0.82, 0.158, 0.9648]]}, "definitions": "The barrier for holes is the channel's valence edge less the insulator's, and that for electrons is the insulator's conduction edge less the channel's. By our own rule, the glass's valence edge passes over one filled level for every 20 anions, which in oxides usually puts it 0.2 to 0.7 eV under the highest, and with nitrogen can put it further. Its conduction edge passes over up to as many empty levels that are spread over fewer than ten atoms.", "run_times": ["r²SCAN and HSE06 on the channel's crystal in our DFT code (8 atoms): 8 s on 16 vCPUs (Intel Xeon).", "melt, quench and vibrations of the glass with PET-MAD, 6 runs (105 atoms): 2,243 to 2,611 s each on 4 vCPUs (AMD EPYC).", "r²SCAN relaxation of the glass in our DFT code, 6 runs (105 atoms): 200 to 678 s each on 16 vCPUs (AMD EPYC, Intel Xeon).", "levels of the glass in our DFT code, once with HSE06 and twice with dielectric-dependent PBE0, 6 runs (105 atoms): 163 to 250 s each on 16 vCPUs (AMD EPYC).", "melt and quench of the insulator on the channel with PET-MAD, 10 runs (280 atoms): 1,163 to 2,334 s each on 16 vCPUs (AMD EPYC).", "r²SCAN relaxation of the stack in our DFT code, 10 runs (376 atoms): 213 to 348 s each on 16 vCPUs (AMD EPYC)."]}